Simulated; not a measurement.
{"formula": "MgRuGa", "space_group": "I4mm", "property": "relaxed structure and formation energy", "method": {"name": "r²SCAN", "program": "dft", "known_error": "On alloys and other crystals with few anions or none in our tests, it missed measured formation enthalpies by 0.05 eV per atom and volumes by 1.5% on average. Its competing phases and elements may have used any of our builds. Put on one zero, their energies agreed within 0.13 meV per atom in nine of ten, but about one magnetic run in fifty ended in another state."}, "notes": ["A learned potential took the relaxation's first steps, and DFT finished it. No distortion of lower symmetry was looked for, except any that an order of spins or orbitals brings, so the crystal may be unstable against one.", "The hull is built from a list of measured and predicted phases of these elements, in the same method. Most of those were relaxed by a learned potential and then loosely by DFT, which in a few left the potential's cell as it was.", "In our tests the cohesive energies of 22 transition metals missed by 0.4 eV per atom on average, and a compound carries its elements' errors in proportion.", "The states at the Fermi level are averaged over about 0.1 eV.", "The formation energy is relative to hcp Mg, hcp Ru and α-Ga."], "values": {"formation_energy_eV_per_atom": -0.257, "energy_above_hull_meV_per_atom": 37, "cohesive_energy_eV_per_atom": 3.87, "band_gap_eV": 0.0, "states_at_fermi_level_per_eV_per_atom": 0.4, "unenhanced_sommerfeld_coefficient_mJ_per_K2_per_mol_of_atoms": 0.95, "density_g_per_cm3": 7.05, "volume_Å3_per_atom": 15.32, "magnetic_order": "none", "dimensions_of_bonding": 3, "is_polar": true, "nearest_neighbours_Å": {"Ru–Ga": 2.53, "Mg–Ga": 2.72}, "neighbours": {"Mg": "5 Ga (1 at 2.72 and 4 at 2.88 Å), 5 Ru (4 at 2.76 and 1 at 2.92 Å) and 4 Mg at 3.19 Å", "Ru": "4 Ga at 2.53 Å, 5 Mg (4 at 2.76 and 1 at 2.92 Å) and 4 Ru at 3.19 Å", "Ga": "4 Ru at 2.53 Å and 5 Mg (1 at 2.72 and 4 at 2.88 Å)"}, "shortest_distances_of_other_pairs_Å": {"Ga–Ga": 3.19}, "lowest_mixture_of_other_formulas": [{"formula": "MgRuGa2", "space_group": "P2_1/c", "share_of_atoms": 0.444, "formation_energy_eV_per_atom": -0.373, "structure_is_by_analogy": true}, {"formula": "Mg3Ru2", "space_group": "P4_132", "share_of_atoms": 0.278, "formation_energy_eV_per_atom": -0.138, "structure_is_from": "the Materials Project"}, {"formula": "MgRu2Ga2", "space_group": "P4/mbm", "share_of_atoms": 0.278, "formation_energy_eV_per_atom": -0.324, "structure_is_from": "OQMD"}], "energy_above_that_mixture_meV_per_atom": 37}, "structure": {"cell": {"a": 3.191, "c": 9.027}, "sites": [["Mg", "2a", 0, 0, 0], ["Ru", "2a", 0, 0, 0.324], ["Ga", "2a", 0, 0, 0.6982]], "relaxed_in": "r²SCAN", "before_relaxation": {"source": "a calculated one from the Alexandria database", "space_group": "I4mm", "cell": {"a": 3.216, "c": 9.124}, "sites": [["Mg", "2a", 0, 0, 0], ["Ru", "2a", 0, 0, 0.3246], ["Ga", "2a", 0, 0, 0.6973]]}}, "notes_on_the_results": {"notes": ["Another structure of this formula, one from OQMD in space group Cmcm, lies 7 meV per atom below the crystal. That structure has a formation energy of −0.265 eV per atom and 15.7 Å³ per atom, and is listed with 6 atoms in its primitive cell. On its own mesh of k-points, that structure's gap is zero in r²SCAN.", "No lower state came from starting with parallel or opposed spins."]}, "run_times": {"relaxation_and_ground_state": ["The learned potential PET-MAD, first guess at the structure, which DFT may not use (3 atoms): 13 s on 4 vCPUs (AMD EPYC).", "r²SCAN single point, 9 runs: from 4 s (3 atoms, 800 k-points, light settings) to 22 s (6 atoms, 400 k-points, spin-polarised, light settings) on 4 vCPUs (Intel Xeon), summing to 94 s.", "r²SCAN relaxation (3 atoms, 864 k-points, 6 steps): 22 s on 4 vCPUs (Intel Xeon).", "r²SCAN relaxation (3 atoms, 4,608 k-points, 6 steps): 12 s on 16 vCPUs (Intel Xeon).", "r²SCAN single point with band energies (3 atoms, 864 k-points, bands at 387 k-points): 12 s on 4 vCPUs (Intel Xeon).", "Together these used 13 vCPU-minutes."]}}